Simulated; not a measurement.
{"formula": "Rb2AuTaS4", "space_group": "Fddd", "property": "relaxed structure and formation energy", "method": {"name": "r²SCAN+rVV10", "program": "dft"}, "notes": ["A learned potential took the relaxation's first steps, and DFT finished it. No distortion of lower symmetry was looked for, except any that an order of spins or orbitals brings, so the crystal may be unstable against one.", "The values with spin–orbit coupling rest on a further run, with no atom moved. All the others leave it out.", "The hull is built from a list of measured and predicted phases of these elements, in the same method. Most of those were relaxed by a learned potential and then loosely by DFT, which in a few left the potential's cell as it was.", "In our tests the cohesive energies of 22 transition metals missed by 0.4 eV per atom on average, and a compound carries its elements' errors in proportion.", "The formation energy is relative to bcc Rb, fcc Au, bcc Ta and orthorhombic S₈.", "Our list of phases has no other structure of this formula, so none was compared.", "The gap in r²SCAN+rVV10 is typically 20 to 30% too narrow, by our tests."], "structure": {"origin_choice": 2, "cell": {"a": 5.78, "b": 13.448, "c": 23.487}, "sites": [["Rb", "16g", 0.125, 0.125, 0.3017], ["Au", "8a", 0.125, 0.125, 0.125], ["Ta", "8b", 0.125, 0.125, 0.625], ["S", "32h", 0.0962, 0.2727, 0.8185]], "relaxed_in": "r²SCAN+rVV10", "before_relaxation": {"source": "a calculated one from the Alexandria database", "space_group": "Fddd", "origin_choice": 2, "cell": {"a": 5.854, "b": 13.951, "c": 24.198}, "sites": [["Rb", "16g", 0.125, 0.125, 0.3024], ["Au", "8a", 0.125, 0.125, 0.125], ["Ta", "8b", 0.125, 0.125, 0.625], ["S", "32h", 0.0938, 0.2759, 0.8196]]}}, "values": {"formation_energy_eV_per_atom": -1.136, "energy_above_hull_meV_per_atom": 41, "cohesive_energy_eV_per_atom": 4.4, "band_gap_eV": 2.11, "gap_is_direct": false, "least_direct_gap_eV": 2.32, "density_g_per_cm3": 4.93, "volume_Å3_per_atom": 28.53, "magnetic_order": "none", "formation_energy_with_spin_orbit_eV_per_atom": -1.134, "band_gap_with_spin_orbit_eV": 2.08, "least_direct_gap_with_spin_orbit_eV": 2.27, "dimensions_of_bonding": 3, "is_polar": false, "nearest_neighbours_Å": {"Ta–S": 2.3, "Au–S": 2.5, "Rb–S": 3.39}, "neighbours": {"Rb": "8 S at 3.39 to 3.67 Å", "Au": "4 S at 2.50 Å and 2 Ta at 2.89 Å [AuS₄ tetrahedron, angles 100 to 116°]", "Ta": "4 S at 2.30 Å and 2 Au at 2.89 Å [TaS₄ tetrahedron]", "S": "1 Ta at 2.30 Å, 1 Au at 2.50 Å (Ta–S–Au 74°) and 4 Rb at 3.39 to 3.67 Å"}, "lowest_mixture_of_other_formulas": [{"formula": "Rb3TaS4", "space_group": "Pnma", "share_of_atoms": 0.5, "formation_energy_eV_per_atom": -1.5, "structure_is_from": "the Materials Project"}, {"formula": "RbTaS3", "space_group": "Pnma", "share_of_atoms": 0.312, "formation_energy_eV_per_atom": -1.33, "structure_is_by_analogy": true}, {"formula": "AuS", "space_group": "C2/m", "share_of_atoms": 0.125, "formation_energy_eV_per_atom": -0.089, "structure_is_from": "our own calculations"}, {"formula": "Au", "share_of_atoms": 0.062}], "energy_above_that_mixture_meV_per_atom": 41}, "notes_on_the_results": {"notes": ["Through its 4 S, Au shares edges with 2 Ta. Through its 4 S, Ta shares edges with 2 Au. That count leaves out Rb.", "No moments survive from a start with parallel spins.", "The band gap is indirect, from a point near k = (0.57, 0, 0) to Γ. The least direct gap lies at a point near k = (0.53, 0.05, 0.01). Here k is in the reciprocal axes of the conventional cell."], "on_the_method": {"known_error": "On compounds with a large volume per atom in our tests, it missed measured formation enthalpies by 0.06 eV per atom and volumes by 1.7% on average. Its competing phases and elements may have used any of our builds. Put on one zero, their energies agreed within 0.13 meV per atom in nine of ten, but about one magnetic run in fifty ended in another state."}}, "run_times": {"relaxation_and_ground_state": ["The learned potential PET-MAD, first guess at the structure, which DFT may not use (16 atoms): 9 s on 4 vCPUs (AMD EPYC).", "r²SCAN+rVV10 single point, 2 runs (16 atoms, 20 k-points): 10 s and 34 s (spin-polarised) on 4 vCPUs (Intel Xeon).", "r²SCAN+rVV10 single point (16 atoms, 120 k-points): 10 s on 16 vCPUs (Intel Xeon).", "r²SCAN+rVV10 relaxation (16 atoms, 20 k-points, 6 steps): 14 s on 16 vCPUs (Intel Xeon).", "r²SCAN+rVV10 single point with band energies, 3 runs (16 atoms, 20 k-points): from 10 s (bands at 61 k-points) to 15 s (bands at 64 k-points) on 16 vCPUs (Intel Xeon), summing to 37 s.", "r²SCAN+rVV10+SOC single point with band energies (16 atoms, 20 k-points, bands at 13 k-points): 21 s on 16 vCPUs (Intel Xeon).", "Together these used 25 vCPU-minutes."]}}